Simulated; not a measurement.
{"series": "Liners between two crystals of Mo-terminated Mo3Al(001)", "what_changes": "the liner, which is one sheet, a film of about 1 nm, or a few such films", "about": "These values are gathered from the members' own records, and the series may have further members that aren't given here. A pair of members is compared in the methods that have both. The methods disagree on it if two put it in opposite orders, each by more than any stated margin, and it's otherwise too close to tell if one is within that margin. Signs are counted likewise. A percentage is null where the mean size is within the margin. Agreement between methods doesn't show that they're right.", "quantities": [{"quantity": "the specific resistance at 300 K, in fΩ m²", "methods_and_checks": ["Landauer transmission at zero bias between perfect leads, by plane-wave DFT, with every method on one structure. The value is 1/G − (1/G₁ + 1/G₂)/2, where G₁ and G₂ are the ballistic conductances of the two leads alone. This method missed its lab check. On sharp joins of 27 pairs of elemental metals, the main method differed from the resistances measured in cold, mostly sputtered multilayers by a factor of 1.8 on average, with 16 too high, and several off by over threefold. A magnet counted by a quarter of the sum of its two spins' resistances. Without the 4 pairs that mix most in those samples the mean factor was 1.6. Where two pairs' measurements differ by over 75%, it ordered them rightly 83% of the time. Through a layer of h-BN it was many orders of magnitude under the one measurement, whose transferred sheet may not have been in clean contact. We found no usable measurement for a conducting liner, a residue or a compound's join."], "members": [{"member": "4 atomic planes of Ru(0001)", "note": "4:15:4 cells of Mo3Al:Ru:Mo3Al, with their closest rows 14° apart and strains of up to 2.3%. The Ru is partly rebuilt, with its atoms 0.8 Å from its crystal's sites on average, and up to 1.9 Å.", "r²SCAN": 3.46, "PBEsol": 3.41, "LAK": 3.52}, {"member": "7 atomic planes of N-terminated TiN(111)", "note": "3:10:3 cells of Mo3Al:TiN:Mo3Al, with their closest rows of metal atoms 0° apart and strains of up to 3.1%. The given form has 8 atoms added to each lead's perfect face. That takes diffusion, so a real interface needn't reach it. The lower Mo3Al is Mo-terminated as cut and when bare, but here its first layer is 2 Al + 6 Mo. The upper Mo3Al is Mo-terminated as cut and when bare, but here its first layer is 2 Al + 6 Mo. In r²SCAN, PBEsol and LAK: a crystal's potential in the slab strays from its bulk's by over 0.15 eV somewhere, so the slab may be too short.", "r²SCAN": 4.05, "PBEsol": 3.93, "LAK": 4.11}, {"member": "7 atomic planes of Ta-terminated rock-salt TaN(111)", "note": "5:15:5 cells of Mo3Al:TaN:Mo3Al, with their closest rows of metal atoms 13° apart and strains of up to 2.1%. Other forms, in r²SCAN: 3.77 (0.01 J/m² higher). These values are for the TaN's ideal Ta face. The lowest form that we found with N moved out from beneath such a face (6 N at the lower face and 4 N at the upper face, where each plane has 15 sites) is 1.08 J/m² lower in r²SCAN (13% of the two interfaces' summed works). Its resistance in fΩ m² is 4.98 in r²SCAN, 4.81 in PBEsol and 4.97 in LAK.", "r²SCAN": 4.07, "PBEsol": 4.09, "LAK": 4.0}], "agreement": {"margin": 0.02, "all methods": {"on_each_member's_sign": {"agree": 3, "disagree": 0}, "on_each_pair's_order": {"agree": 2, "disagree": 1}}, "PBEsol against r²SCAN": {"on_each_member's_sign": {"agree": 3, "disagree": 0}, "on_each_pair's_order": {"agree": 2, "disagree": 0, "too_close_to_tell": 1}, "mean_difference": -0.05, "mean_absolute_difference_as_percent_of_the_mean_size": 1.6, "mean_absolute_difference_in_changes_between_members_as_percent_of_their_mean_size": 23.0}, "LAK against r²SCAN": {"on_each_member's_sign": {"agree": 3, "disagree": 0}, "on_each_pair's_order": {"agree": 2, "disagree": 0, "too_close_to_tell": 1}, "mean_difference": 0.0167, "mean_absolute_difference_as_percent_of_the_mean_size": 1.6, "mean_absolute_difference_in_changes_between_members_as_percent_of_their_mean_size": 21.3}}}, {"quantity": "the work of adhesion (the least, where several interfaces were parted), in J/m²", "methods_and_checks": ["Plane-wave DFT, at 0 K, with the other methods as single points. Works of adhesion missed our lab check, on 12 similar pairs, nearly all with Cu. Clean cells at 0 K differed from the measurements, most of which were made hot, by 99% of their size on average (10 too high)."], "members": [{"member": "4 atomic planes of Ru(0001)", "note": "4:15:4 cells of Mo3Al:Ru:Mo3Al, with their closest rows 14° apart and strains of up to 2.3%. The Ru is partly rebuilt, with its atoms 0.8 Å from its crystal's sites on average, and up to 1.9 Å.", "r²SCAN": 4.84, "PBEsol": 5.09, "RPBE": 4.12}, {"member": "7 atomic planes of N-terminated TiN(111)", "note": "3:10:3 cells of Mo3Al:TiN:Mo3Al, with their closest rows of metal atoms 0° apart and strains of up to 3.1%. The given form has 8 atoms added to each lead's perfect face. That takes diffusion, so a real interface needn't reach it. The lower Mo3Al is Mo-terminated as cut and when bare, but here its first layer is 2 Al + 6 Mo. The upper Mo3Al is Mo-terminated as cut and when bare, but here its first layer is 2 Al + 6 Mo.", "r²SCAN": 4.22, "PBEsol": 4.98, "RPBE": 3.45}, {"member": "7 atomic planes of Ta-terminated rock-salt TaN(111)", "note": "5:15:5 cells of Mo3Al:TaN:Mo3Al, with their closest rows of metal atoms 13° apart and strains of up to 2.1%. These values are for the TaN's ideal Ta face. The lowest form that we found with N moved out from beneath such a face (6 N at the lower face and 4 N at the upper face, where each plane has 15 sites) is 1.08 J/m² lower in r²SCAN (13% of the two interfaces' summed works). Parting that form where it has such N takes 2.96 and 3.22 J/m² in r²SCAN, counted to bare TaN that keeps the moved N, and not to the ideal bare face, which mostly lies higher.", "r²SCAN": 4.24, "PBEsol": 4.46, "RPBE": 3.68}], "agreement": {"margin": 0.05, "all methods": {"on_each_member's_sign": {"agree": 3, "disagree": 0}, "on_each_pair's_order": {"agree": 2, "disagree": 1}}, "PBEsol against r²SCAN": {"on_each_member's_sign": {"agree": 3, "disagree": 0}, "on_each_pair's_order": {"agree": 2, "disagree": 0, "too_close_to_tell": 1}, "mean_difference": 0.41, "mean_absolute_difference_as_percent_of_the_mean_size": 9.2, "mean_absolute_difference_in_changes_between_members_as_percent_of_their_mean_size": 87.1}, "RPBE against r²SCAN": {"on_each_member's_sign": {"agree": 3, "disagree": 0}, "on_each_pair's_order": {"agree": 2, "disagree": 0, "too_close_to_tell": 1}, "mean_difference": -0.683, "mean_absolute_difference_as_percent_of_the_mean_size": 15.4, "mean_absolute_difference_in_changes_between_members_as_percent_of_their_mean_size": 33.9}}}]}